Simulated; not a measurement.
{"formula": "Fe5O8", "space_group": "C2/m", "property": "relaxed structure and formation energy", "method": {"name": "r²SCAN", "program": "dft", "known_error": "On oxides and halides in our tests, it missed measured formation enthalpies by 0.07 eV per atom and volumes by 1% on average. Its competing phases and elements may have used any of our builds. Put on one zero, their energies agreed within 0.13 meV per atom in nine of ten, but about one magnetic run in fifty ended in another state."}, "notes": ["The hull is built from a list of measured and predicted phases of these elements, in the same method. Most of those were relaxed by a learned potential and then loosely by DFT, which in a few left the potential's cell as it was.", "In our tests the cohesive energies of 22 transition metals missed by 0.4 eV per atom on average, and a compound carries its elements' errors in proportion.", "A label such as Fe1 counts that element's sites, in the structure's order.", "r²SCAN can choose the wrong magnetic order, or give one to a crystal that really has none."], "caution": "Some of these results are doubtful; see the notes after them.", "structure": {"cell": {"a": 9.519, "b": 5.724, "c": 5.011, "beta": 96.39}, "sites": [["Fe", "2a", 0, 0, 0], ["Fe", "4h", 0, 0.2559, 0.5], ["Fe", "4i", 0.2934, 0, 0.9318], ["O", "4i", 0.0977, 0, 0.3237], ["O", "4i", 0.3884, 0, 0.6369], ["O", "8j", 0.1256, 0.2264, 0.8602]], "relaxed_in": "r²SCAN", "before_relaxation": {"source": "a guess, made by putting other elements into another crystal's structure, and relaxing or resizing it with learned potentials", "space_group": "C2/m", "cell": {"a": 10.212, "b": 5.752, "c": 4.901, "beta": 109.55}, "sites": [["Fe", "2a", 0, 0, 0], ["Fe", "4h", 0, 0.2626, 0.5], ["Fe", "4i", 0.2735, 0, 0.8431], ["O", "4i", 0.112, 0, 0.4257], ["O", "4i", 0.3946, 0, 0.6095], ["O", "8j", 0.1236, 0.2344, 0.9009]]}}, "values": {"formation_energy_eV_per_atom": -1.576, "energy_above_hull_meV_per_atom": 50, "cohesive_energy_eV_per_atom": 5.12, "band_gap_eV": 0.78, "gap_is_direct": false, "least_direct_gap_eV": 0.95, "density_g_per_cm3": 4.98, "volume_Å3_per_atom": 10.43, "magnetic_order": "ferrimagnetic", "kind_of_order_is_decided_in_this_method": null, "net_moment_μB_per_formula_unit": 2.0, "dimensions_of_bonding": 3, "is_polar": false, "nearest_neighbours_Å": {"Fe–O": 1.78}, "neighbours": {"Fe1": "6 O (2 at 1.78 and 4 at 1.95 Å) [FeO₆ octahedron, angles 84 to 96°]", "Fe2": "6 O (2 at 1.93, 2 at 1.99 and 2 at 2.06 Å) [FeO₆ octahedron, angles 79 to 95°]", "Fe3": "5 O (1 at 1.82, 2 at 1.99 and 2 at 2.06 Å) [FeO₅ square pyramid]", "O1": "3 Fe (1 at 1.78 and 2 at 1.99 Å)", "O2": "3 Fe (1 at 1.82 and 2 at 1.93 Å)", "O3": "4 Fe (1 at 1.95, 1 at 1.99 and 2 at 2.06 Å)"}, "shortest_distances_of_other_pairs_Å": {"Fe–Fe": 2.79}, "lowest_mixture_of_other_formulas": [{"formula": "Fe2O3", "space_group": "R-3c", "share_of_atoms": 0.769, "formation_energy_eV_per_atom": -1.688, "structure_is_from": "the Materials Project"}, {"formula": "FeO2", "space_group": "P4_2/mnm", "share_of_atoms": 0.231, "formation_energy_eV_per_atom": -1.422, "structure_is_from": "our own calculations"}], "energy_above_that_mixture_meV_per_atom": 50}, "notes_on_the_results": {"notes": ["A learned potential took the first steps in at least one of the crystal's relaxations, and DFT finished the one that gave this structure. The crystal may be unstable against a distortion of lower symmetry.", "The relaxed crystal is far from the starting structure.", "Through its 6 O, Fe1 shares edges with 6 Fe, and corners with 4 Fe (Fe–O–Fe 124°). Through its 6 O, Fe2 shares edges with 4 Fe, and corners with 6 Fe (Fe–O–Fe 123 to 129°). Through its 5 O, Fe3 shares edges with 3 Fe, and corners with 8 Fe (Fe–O–Fe 123 to 129°).", "The formation energy is relative to ferromagnetic bcc Fe and O₂ molecules.", "Another structure of this formula, one from the Materials Project in space group P4_332, lies 15 meV per atom below the crystal. That structure has a formation energy of −1.592 eV per atom and 10.9 Å³ per atom, and is listed with 52 atoms in its primitive cell. On its own mesh of k-points, that structure's gap is zero in r²SCAN (a full calculation may find another magnetic order, and a gap that differs by about 1 eV).", "The band gap is indirect, from the zone-boundary point k = (0, 0, 0.5) to Γ. Both edges of the gap belong to the minority spin. The least direct gap within one spin lies at the zone-boundary point k = (0, 0, 0.5). Here k is in the reciprocal axes of the conventional cell.", "Without a U, the gap in r²SCAN of a compound with moments on an open d shell can be several times too narrow.", "The search for the ground state also went on from the structure and moments of another calculation of this crystal, which had ended lower than its usual starts, and whose times aren't counted here. That calculation began from its own structure, in space group C2/m, which may have been a measured one.", "An antiferromagnet with a longer period may be lower."]}, "run_times": {"relaxation_and_ground_state": ["The learned potential PET-OMat, first guess at the structure, which DFT may not use (13 atoms): 10 s on 4 vCPUs (AMD EPYC).", "r²SCAN single point, 3 runs (13 atoms): from 6 s (216 k-points, light settings) to 13 s (64 k-points, spin-polarised) on 4 vCPUs (AMD EPYC), summing to 30 s.", "r²SCAN single point, 46 runs (spin-polarised): from 7 s (13 atoms, 216 k-points, light settings) to 22 s (13 atoms, 675 k-points) on 16 vCPUs (AMD EPYC), summing to 8.9 min.", "r²SCAN relaxation, 8 runs (spin-polarised): from 9 s (13 atoms, 135 k-points, 2 steps) to 51 s (26 atoms, 72 k-points, 8 steps) on 16 vCPUs (AMD EPYC), summing to 3.7 min.", "r²SCAN single point, 3 runs (13 atoms, spin-polarised): from 23 s (288 k-points) to 1.8 min (675 k-points) on 4 vCPUs (Intel Xeon), summing to 2.9 min.", "r²SCAN relaxation, 3 runs (13 atoms, spin-polarised): from 19 s (150 k-points, 2 steps) to 57 s (288 k-points, 2 steps) on 4 vCPUs (Intel Xeon), summing to 2.1 min.", "r²SCAN single point with band energies, 2 runs (13 atoms, 288 k-points, spin-polarised): 40 s (bands at 38 k-points) and 2.0 min (bands at 258 k-points) on 4 vCPUs (Intel Xeon).", "Together these used 3.9 vCPU-hours."]}}